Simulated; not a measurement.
{"formula": "KAgZnCl4", "space_group": "P2_1/m", "property": "band gap", "method": {"name": "HSE06, without phonons or spin–orbit coupling, but for the values that name the coupling", "program": "dft"}, "notes": ["Coordinates of k are in the reciprocal axes of the conventional cell."], "values": {"band_gap_eV": 4.7, "gap_type": "indirect, but nearly direct", "valence_top_at": "zone-boundary point k = (0, 0, 0.5)", "conduction_bottom_at": "Γ", "least_direct_gap_eV": 4.73, "least_direct_gap_at": "Γ", "band_gap_with_spin_orbit_eV": 4.66}, "structure": {"cell": {"a": 6.381, "b": 6.854, "c": 8.248, "beta": 106.2}, "sites": [["K", "2e", 0.2402, 0.25, 0.0574], ["Ag", "2e", 0.2131, 0.25, 0.5516], ["Zn", "2e", 0.7746, 0.25, 0.6745], ["Cl", "2e", 0.5375, 0.25, 0.418], ["Cl", "2e", 0.6034, 0.25, 0.8784], ["Cl", "4f", 0.0182, -0.002, 0.7234]], "relaxed_in": "r²SCAN+rVV10", "starting_structure": "a calculated one from the Alexandria database"}, "ground_state": {"method": "r²SCAN+rVV10", "program": "dft", "energy_above_hull_meV_per_atom": 21, "band_gap_eV": 3.69, "magnetic_order": "none"}, "notes_on_the_results": {"notes": ["The gap with spin–orbit coupling is HSE06's, less the 0.04 eV that the coupling takes from the gap in r²SCAN on this structure."], "on_the_method": {"known_error": "In our tests on ten ionic halides to which it gave 4 to 6 eV, HSE06 was 1.1 to 2.6 eV narrower than the measured band gap."}}, "run_times": {"this_property": ["HSE06 single point with band energies (14 atoms, 20 k-points, bands at 7 k-points): 29 s on 16 vCPUs (Intel Xeon).", "r²SCAN single point (14 atoms, 30 k-points): 12 s on 4 vCPUs (Intel Xeon).", "r²SCAN single point (14 atoms, 120 k-points): 12 s on 16 vCPUs (Intel Xeon).", "r²SCAN single point with band energies (14 atoms, 30 k-points, bands at 85 k-points): 6 s on 16 vCPUs (AMD EPYC).", "r²SCAN single point with band energies (14 atoms, 30 k-points, bands at 36 k-points): 18 s on 4 vCPUs (Intel Xeon).", "r²SCAN+SOC single point with band energies (14 atoms, 30 k-points, with a search for the band edges over many further k-points): 22 s on 16 vCPUs (Intel Xeon).", "Together these used 20 vCPU-minutes.", "Of these, the runs added for a study of the band edges with spin–orbit coupling (methods run: r²SCAN, r²SCAN+SOC) used 13 vCPU-minutes.", "A calculation may also rest on runs that weren't added for it."]}}